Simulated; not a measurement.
{"formula": "LaFeN3", "space_group": "C2/m", "property": "orbital make-up of the electronic states", "method": {"name": "r²SCAN, with Löwdin's projections of the states", "program": "our DFT code", "known_error": "In our tests on 61 crystals, our DFT code and VASP agreed within 0.05 eV on a centre and 1 point on a share nine times in ten, but another choice of orbitals often changes a share by 10 to 60% of itself, and typically moves a centre by 0.1 eV, or by 0.3 for an early metal's d and 0.7 for a metal's p."}, "notes": ["Our DFT code projects the states on free atoms' orbitals, made orthogonal by Löwdin's method, and our own script averages over energy, so counts and shares are approximate.", "A shell's centre is the mean energy of the middle 80% of its filled states, over all its element's atoms, and its marks are the means around their 10% and 90% points. Its count includes its share of the bonds, so a formally empty shell has one too.", "What a shell has below the lowest energy that is counted, as in the 2s bands of N, O and F, is left out, so its count can be short.", "Energies are from the valence-band top, and states are counted down to −12 eV. A shell may have gaps between its marks, so its centre is a mean and needn't be a level. Weight in a distant band can pull a mark far out, and the centre too.", "The shares of the highest filled and the lowest empty state are means over any states that are degenerate with them. Those within 0.3 eV can differ, since a flatter band nearby can outweigh that state.", "The rest of the states lies in shells that aren't named, such as most elements' outer s, or in no orbital, as between the atoms. Most metals' empty p shells aren't projected on, so their neighbours' counts and shares take in part of that weight.", "The d shell of La is wide enough to take in part of the neighbours' states, so its weight in the filled states can be too high.", "The f shell of La is empty in the free atom, so its count is mixed in from other states, and its weight in the filled states depends much on the projection.", "r²SCAN puts the empty f levels of La too low, so their share of the lowest empty states can be too high.", "The remaining notes are on the crystal's structure and ground state.", "r²SCAN can choose the wrong magnetic order, or give one to a crystal that really has none."], "caution": "The crystal's structure or ground state is in some doubt; see the notes after the results.", "structure": {"cell": {"a": 10.929, "b": 4.007, "c": 7.457, "beta": 102.24}, "sites": [["La", "4i", 0.1747, 0, 0.2867], ["Fe", "4i", 0.4592, 0, 0.3449], ["N", "4i", 0.3491, 0, 0.9558], ["N", "4i", 0.3709, 0, 0.5324], ["N", "4i", 0.3938, 0, 0.116]], "relaxed_in": "r²SCAN", "starting_structure": "a calculated one from the Alexandria database"}, "values": {"filled_shells": {"La 5d": {"electrons_per_atom": 1.5, "centre_eV": -3.34, "lower_mark_eV": -7.3, "upper_mark_eV": -0.7}, "La 4f": {"electrons_per_atom": 0.2, "centre_eV": -2.43, "lower_mark_eV": -5.9, "upper_mark_eV": -0.4}, "Fe 3d": {"electrons_per_atom": 6.5, "centre_eV": -2.36, "lower_mark_eV": -5.4, "upper_mark_eV": -0.6}, "N 2p": {"electrons_per_atom": 3.6, "centre_eV": -5.32, "lower_mark_eV": -8.4, "upper_mark_eV": -1.3}}, "shares_within_0.3_eV_of_the_valence_band_top_percent": {"N 2p": 42, "Fe 3d": 36, "La 5d": 11, "La 4f": 4, "the rest": 7}, "shares_within_0.3_eV_of_the_conduction_band_bottom_percent": {"Fe 3d": 41, "N 2p": 24, "La 5d": 22, "La 4f": 7, "the rest": 6}, "shares_of_the_highest_filled_state_percent": {"N 2p": 50, "Fe 3d": 25, "La 5d": 12, "La 4f": 4, "the rest": 8}, "shares_of_the_lowest_empty_state_percent": {"N 2p": 44, "La 5d": 25, "Fe 3d": 21, "La 4f": 4, "the rest": 6}}, "ground_state": {"method": "r²SCAN", "program": "our DFT code", "energy_above_hull_meV_per_atom": 203, "magnetic_order": "antiferromagnetic"}, "notes_on_the_results": {"notes": ["The remaining notes are on the crystal's structure and ground state.", "Another structure of this formula, one built by analogy with a form of LaMnN₃, in space group C2/m too but with its atoms arranged differently, lies 38 meV per atom below the crystal.", "Without a U, the gap in r²SCAN of a compound with moments on an open d shell can be several times too narrow."]}, "run_times": {"this_property": ["Our DFT code, r²SCAN single point with density of states (20 atoms, 80 k-points, 704-point k-mesh for the density of states, spin-polarised): 2.3 min on 16 vCPUs (Intel Xeon)."]}}